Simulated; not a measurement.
{"material": "amorphous WO₃", "defect": "interstitial Cl", "method": "These results are calculated by density functional theory, in the hybrid HSE06 unless a key names another functional. The film is modelled by 6 periodic cells, with no surface, which were chosen from 7 for a low energy and a wide gap. First the learned potential PET-MAD-S 1.6 quenched them from the melt at about 70 K/ps, with springs to keep hot anions from pairing. r²SCAN then aged each by keeping whichever of over 100 local disturbances lowered it, and r²SCAN+rVV10 relaxed it to zero stress. Plain r²SCAN then relaxed its atoms once more. Each site is a random hollow of a cell. The film only relaxes about the defect, and isn't melted or annealed with it, so an impurity that was there during growth may be bonded otherwise. The search can move the defect by a bond or more, and to another place at each charge. Our plane-wave PAW DFT code relaxed each charge at fixed volume and spin, first in r²SCAN (500 eV) from distorted starts and from the neighbouring charges' structures, and then in HSE06 (450 eV) from the best of those, at Γ. Spin–orbit coupling and zero-point motion are left out. Charged cells have Kumagai and Oba's correction, and vertical levels that of Gake et al., both in our own code, with the film's dielectric constants from perturbation theory in r²SCAN, at Γ in one to three of its cells.", "known_error": "In our tests, mostly on vacancies, H and main-group guests in oxides and nitrides, a site's thermodynamic level in HSE06 moved by 0.05 eV in VASP at the same structures (root mean square), by 0.2 in a cell four times as large, and by 0.2 with 60% more starts, which moved a mean of six sites by 0.1. Most hardly moved, and a few by 1 eV or more. Those starts moved HSE06's vertical levels by 0.4 eV, and formation energies in both HSE06 and r²SCAN by 0.2, apart from two sites in Si₃N₄. Where we compared them, HSE06's gaps of such cells lay from about 1.5 eV under measured ones (SiO₂ and AlN) to about 1 over (Nb₂O₅), so whether a level near an edge is in a real film's gap isn't settled.", "check_against_measurements": "In HSE06, eleven vertical levels in amorphous oxides were 0.9 eV from measured absorption, photoemission and detrapping energies (root mean square), which misses our bar of 0.6, though an absorption also has the attraction that these leave out. The error in a change was 1.2 eV, against 2.1 for predicting none. HSE06's thermodynamic levels in two silicate glasses failed against redox potentials in melts: under 80% of pairs were in order, and changes were worse than predicting none. A melt compensates each charge and these cells don't, and the errors follow the defect's charge, by about 1 eV for each unit.", "definitions": "A level is the Fermi level at which two relaxed charges are equal in energy, whatever barrier lies between them. A vertical level keeps the atoms of its first charge, and has no attraction between electron and hole. Each method's edges are its own highest filled and lowest empty levels of the same cell with nothing added. They can be tail states, and they and the film's own traps can lie on the miscoordinated atoms that a fast quench leaves. U is the level at which a charge gains an electron less that at which it loses one. It is given only at sites where every carrier is on or beside the defect, so its mean needn't be the difference of the mean levels. A carrier counts as spread if under about half of it lies in a sphere of 15 atoms' volume. So small a cell can't hold a shallow, hydrogen-like state. A state with no unpaired electron is spin-restricted. Each method has its own state of each charge, which is the lowest that it found, except that one with a spread carrier has to be 0.7 eV lower to count, and one with a carrier trapped elsewhere 0.5 eV. Charges that weren't tried can be lower, as the film itself can trap further carriers. A bond is any contact within 0.45 Å of the covalent radii's sum that no third atom bridges at over 80°. Formation energies have the Fermi level at the method's own valence edge, and exchange atoms with Cl₂ molecules. They leave out what the glass itself gained, where undoing the defect shows a gain. An atom's spin or share is that in its Voronoi cell.", "charges_tried": ["+1", "0", "−1"], "site": "2 of 6", "place_angstrom": [4.34, 5.1, 0.94], "the_host_cells_atoms_by_number_of_bonds_in_r2scan": {"O": {"1": 19, "2": 58, "3": 4}, "W": {"5": 15, "6": 12}}, "structure_before_relaxing_made_from_the_r2scan_host": {"lattice_angstrom": [[9.794, -2.125, -1.981], [-2.135, 13.825, -0.435], [-2.049, -0.356, 15.87]], "positions_angstrom": {"O1": [0.78, 3.39, 9.56], "O2": [3.49, 8.09, 4.12], "O3": [7.04, 2.74, 9.49], "O4": [1.78, 6.83, 13.03], "O5": [-0.27, 7.88, 4.5], "O6": [2.2, 2.24, 11.39], "O7": [0.36, 8.74, 12.01], "O8": [5.17, 2.15, 13.73], "O9": [0.74, 8.05, 9.53], "O10": [2.7, 1.98, 8.86], "O11": [0.16, 4.12, 12.23], "O12": [7.6, 4.04, 3.63], "O13": [1.6, 5.73, 10.34], "O14": [3.06, 12.86, 13.17], "O15": [6.7, 0.85, 7.59], "O16": [-3.79, 3.27, 6.78], "O17": [1.76, 8.35, 6.34], "O18": [1.14, 0.55, 2.62], "O19": [4.11, 7.85, 7.88], "O20": [4.82, 11.45, 7.98], "O21": [-0.67, 11.83, 12.25], "O22": [6.52, 8.84, 3.23], "O23": [2.65, 3.65, 4.34], "O24": [5.3, 9.58, 9.91], "O25": [6.31, 9.47, 0.43], "O26": [5.66, 7.58, 5.26], "O27": [7.62, 1.53, 2.69], "O28": [-0.51, 7.17, 7.31], "O29": [4.57, 9.78, -1.5], "O30": [6.61, 11.49, 11.21], "O31": [6.63, 1.05, 11.46], "O32": [2.16, 10.66, 11.9], "O33": [4.09, 12.03, 10.43], "O34": [2.71, 9.66, 9.32], "O35": [6.29, 10.6, 5.08], "O36": [6.04, -1.4, 5.83], "O37": [7.24, 10.96, 8.69], "O38": [0.91, 2.49, 6.71], "O39": [-0.95, 12.37, 6.04], "O40": [4.49, 6.76, 13.22], "O41": [4.12, 0.53, 11.91], "O42": [4.49, 6.75, 10.45], "O43": [-1.43, 12.28, 0.73], "O44": [1.27, 5.13, 7.83], "O45": [3.73, 10.32, 1.22], "O46": [3.11, 4.63, 12.0], "O47": [-1.84, 11.45, 8.54], "O48": [4.05, 9.77, 6.14], "O49": [-1.33, 9.64, 6.51], "O50": [4.67, 7.76, 1.75], "O51": [3.35, -2.22, 14.69], "O52": [6.8, 6.34, 3.0], "O53": [5.23, 2.81, 2.49], "O54": [-1.17, 12.67, 15.07], "O55": [3.34, 6.13, 5.99], "O56": [4.64, 10.45, 12.72], "O57": [8.07, -0.23, 9.7], "O58": [1.12, 7.19, -2.17], "O59": [-1.34, 3.92, 7.62], "O60": [4.84, 0.87, 9.53], "O61": [8.77, 12.58, -2.27], "O62": [6.22, 11.8, -0.82], "O63": [7.95, -0.48, 4.18], "O64": [2.14, -0.45, 10.26], "O65": [5.45, 3.62, 5.12], "O66": [0.21, 10.73, 9.99], "O67": [8.89, 9.77, 1.45], "O68": [9.02, -2.04, 2.27], "O69": [4.41, 5.65, 3.75], "O70": [6.64, -0.77, 1.62], "O71": [-0.5, 9.56, 14.3], "O72": [-0.48, 2.97, 0.3], "O73": [-2.44, 10.33, 10.89], "O74": [-2.66, 11.1, 14.05], "O75": [-1.06, 5.86, 9.65], "O76": [9.3, 0.35, 1.03], "O77": [1.97, 3.11, 1.66], "O78": [3.4, 3.76, 6.96], "O79": [1.06, 7.68, 15.47], "O80": [2.87, 8.23, 11.2], "O81": [6.25, 12.9, 6.28], "W82": [-1.37, 7.89, 5.78], "W83": [4.08, 8.39, 9.59], "W84": [7.8, 10.71, 0.57], "W85": [3.86, 4.46, 5.2], "W86": [0.3, 6.44, 8.84], "W87": [5.02, 11.34, 6.17], "W88": [3.14, 0.95, 10.46], "W89": [7.45, 0.43, 5.83], "W90": [0.37, 7.89, 13.74], "W91": [-0.54, 11.38, 13.96], "W92": [6.66, 1.11, 9.43], "W93": [7.64, 9.24, 4.65], "W94": [8.11, -0.36, 2.34], "W95": [3.12, 11.07, 13.69], "W96": [0.65, 2.07, 1.54], "W97": [-1.53, 11.64, 10.33], "W98": [1.44, 4.02, 11.14], "W99": [1.84, 3.31, 7.85], "W100": [6.46, 2.58, 3.63], "W101": [1.38, 9.58, 10.7], "W102": [4.5, 9.05, 0.44], "W103": [3.37, 8.0, 5.96], "W104": [5.62, 11.82, 9.71], "W105": [3.34, 6.47, 12.02], "W106": [5.26, 7.28, 3.53], "W107": [-3.26, 12.57, 14.91], "W108": [5.8, 0.74, 13.03], "Cl109": [4.34, 5.1, 0.94]}}, "gap_in_hse06_ev": 3.94, "gap_in_r2scan_ev": 2.89, "levels": [{"charges": "+1/0", "above_valence_edge_in_hse06_ev": 2.65, "below_conduction_edge_in_hse06_ev": 1.28, "above_valence_edge_in_r2scan_ev": 1.66}, {"charges": "0/−1", "above_valence_edge_in_hse06_ev": 1.34, "below_conduction_edge_in_hse06_ev": 2.59, "above_valence_edge_in_r2scan_ev": 0.47}, {"charges": "+1/−1", "above_valence_edge_in_hse06_ev": 2.0, "below_conduction_edge_in_hse06_ev": 1.94, "above_valence_edge_in_r2scan_ev": 1.07}], "vertical_levels": [{"from_charge": "0", "to_charge": "+1", "above_valence_edge_in_hse06_ev": -0.51, "below_conduction_edge_in_hse06_ev": 4.44, "notes_on_hse06": ["Here it lies within the valence band."]}, {"from_charge": "0", "to_charge": "−1", "above_valence_edge_in_hse06_ev": 3.71, "below_conduction_edge_in_hse06_ev": 0.22}], "u_by_charge_in_hse06_ev": {"0": -1.31}, "states_in_hse06": [{"charge": "+1", "unpaired_electrons": 0, "carriers": "on or beside the defect", "lowest_of_the_charges_tried_at_fermi_levels": "below 2.00 eV", "formation_energy_in_hse06_ev": -1.69, "formation_energy_in_r2scan_ev": -0.99, "correction_included_in_hse06_ev": 0.16, "bonds_of_the_added_Cl": "O at 1.66 Å", "new_bonds_between_anions": ["O53–Cl109 at 1.66 Å"], "unpaired_electrons_tried_in_either_method": [0, 2], "starts": {"HSE06": 1, "r²SCAN": 27}, "largest_force_ev_per_angstrom": 0.043, "relaxed_positions_of_atoms_that_moved_over_0.15_angstrom": {"O5": [-0.45, 7.65, 4.58], "O10": [2.88, 2.15, 8.91], "O12": [7.34, 3.96, 4.01], "O16": [-3.69, 3.44, 6.84], "O17": [1.68, 8.5, 6.19], "O19": [3.97, 7.87, 7.81], "O23": [1.94, 4.09, 4.3], "O26": [5.52, 7.49, 5.28], "O27": [7.46, 1.64, 2.62], "O38": [0.92, 2.4, 6.88], "O52": [6.7, 6.2, 3.15], "O53": [5.17, 2.82, 2.05], "O55": [3.14, 6.19, 5.86], "O59": [-1.2, 3.88, 7.8], "O63": [8.0, -0.29, 4.12], "O65": [4.67, 3.33, 4.44], "O69": [4.18, 5.72, 3.63], "O78": [3.28, 3.77, 6.73], "W82": [-1.44, 7.82, 5.92], "W85": [3.41, 4.53, 4.97], "W100": [6.3, 2.58, 3.56], "Cl109": [5.71, 2.78, 0.48]}}, {"charge": "0", "unpaired_electrons": 1, "carriers": "on or beside the defect", "formation_energy_in_hse06_ev": 0.96, "formation_energy_in_r2scan_ev": 0.67, "bonds_of_the_added_Cl": "W at 2.51 Å", "atoms_with_most_spin": [{"atom": "Cl109", "spin": 0.55}, {"atom": "O8", "spin": 0.47, "from_the_added_atom_angstrom": 2.3, "bonds": "W at 1.77 Å"}], "unpaired_electrons_tried_in_either_method": [1], "starts": {"HSE06": 1, "r²SCAN": 26}, "largest_force_ev_per_angstrom": 0.037, "relaxed_positions_of_atoms_that_moved_over_0.15_angstrom": {"O3": [6.96, 2.6, 9.52], "O8": [5.53, 2.62, 13.34], "O10": [2.8, 2.13, 8.98], "O14": [3.21, 12.84, 12.99], "O17": [1.74, 8.44, 6.19], "O31": [6.6, 0.87, 11.49], "O33": [4.06, 11.86, 10.33], "O41": [4.08, 0.7, 12.01], "O42": [4.37, 6.67, 10.36], "O60": [4.79, 0.74, 9.58], "O65": [5.31, 3.6, 5.05], "O67": [8.95, 9.92, 1.46], "W92": [6.59, 0.98, 9.37], "W108": [5.8, 0.89, 13.06], "Cl109": [6.31, 1.83, -0.92]}}, {"charge": "−1", "unpaired_electrons": 0, "lowest_of_the_charges_tried_at_fermi_levels": "above 2.00 eV", "formation_energy_in_hse06_ev": 2.31, "formation_energy_in_r2scan_ev": 1.14, "correction_included_in_hse06_ev": -0.12, "bonds_of_the_added_Cl": "W at 2.38 Å", "unpaired_electrons_tried_in_either_method": [0, 2], "starts": {"HSE06": 1, "r²SCAN": 18}, "largest_force_ev_per_angstrom": 0.012, "relaxed_positions_of_atoms_that_moved_over_0.15_angstrom": {"O2": [1.75, 7.83, 5.36], "O3": [7.29, 2.5, 9.32], "O4": [1.92, 6.91, 13.03], "O5": [-0.82, 8.13, 4.48], "O6": [2.33, 2.32, 11.46], "O7": [0.47, 8.86, 12.08], "O8": [5.35, 2.15, 13.72], "O9": [0.53, 8.16, 9.68], "O11": [0.3, 4.12, 12.31], "O12": [7.72, 3.98, 3.89], "O15": [6.57, 0.59, 7.56], "O17": [2.51, 7.57, 8.04], "O19": [4.85, 8.14, 7.72], "O20": [4.68, 11.33, 7.95], "O22": [6.52, 8.54, 3.35], "O23": [2.39, 3.72, 4.35], "O24": [5.1, 9.62, 9.91], "O25": [6.11, 9.51, 0.54], "O26": [4.49, 7.9, 4.81], "O27": [7.88, 1.54, 2.8], "O28": [-0.11, 7.3, 7.18], "O34": [2.65, 9.77, 9.23], "O35": [5.92, 10.18, 5.22], "O36": [5.85, -1.51, 5.79], "O39": [-1.21, 12.46, 6.01], "O40": [4.65, 6.93, 12.92], "O42": [4.43, 6.77, 10.17], "O43": [-1.53, 12.16, 0.74], "O45": [3.47, 10.59, 0.93], "O46": [3.21, 4.74, 11.9], "O48": [3.42, 9.73, 6.22], "O49": [-1.32, 9.69, 6.73], "O50": [4.16, 8.29, 2.15], "O52": [6.52, 6.15, 4.08], "O53": [5.52, 2.73, 2.32], "O55": [3.59, 6.0, 6.13], "O57": [8.05, -0.4, 9.63], "O58": [1.25, 7.25, -2.28], "O59": [-1.27, 3.56, 7.82], "O63": [7.83, -0.61, 4.12], "O65": [5.27, 3.59, 4.84], "O67": [8.74, 9.7, 1.45], "O69": [4.04, 5.7, 3.63], "O70": [6.68, -0.59, 1.53], "O75": [-0.95, 5.93, 9.31], "O77": [2.05, 2.96, 1.65], "O78": [3.37, 3.6, 6.84], "O80": [2.82, 8.23, 11.04], "O81": [6.08, 12.57, 6.18], "W82": [-1.41, 7.9, 6.03], "W83": [4.04, 8.34, 9.27], "W85": [3.72, 4.42, 5.11], "W86": [0.54, 6.56, 8.84], "W87": [4.66, 11.1, 6.17], "W89": [7.4, 0.18, 5.84], "W92": [6.71, 0.93, 9.37], "W102": [4.3, 9.19, 0.53], "W103": [3.16, 7.81, 6.27], "W104": [5.51, 11.65, 9.75], "W105": [3.38, 6.59, 11.87], "W106": [5.14, 7.12, 3.3], "Cl109": [5.85, 6.24, 1.2]}}]}